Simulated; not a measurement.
{"formula": "Ca4MgSi2N6", "space_group": "Fddd", "property": "refractive index and optical absorption", "method": {"name": "r²SCAN by independent particles, moved to HSE06's gap, without excitons, local fields, phonons or spin–orbit coupling", "program": "dft", "known_error": "In our tests on 54 crystals with direct gaps over 1.2 eV, it missed the refractive index measured below the gap by 3% on average, while Abbe numbers were about a quarter too high, and absorption near the edge was often only half the measured."}, "notes": ["The onsets share the error of HSE06's gap. In our tests on 150 semiconductors to which it gave 1 to 4 eV, HSE06 missed the measured gap by 0.3 eV on average, and was up to about 1 eV too narrow in ionic ones.", "The remaining notes are on the crystal's structure and ground state.", "The gap in r²SCAN is typically 20 to 30% too narrow, by our tests."], "values": {"refractive_index_at_long_wavelengths": 2.13, "electronic_permittivity": 4.52, "refractive_index_at_589_nm": 2.2, "refractive_index_at_589_nm_by_polarisation": {"along a": 2.18, "along b": 2.2, "along c": 2.21}, "birefringence_at_long_wavelengths": 0.018, "birefringence_at_589_nm": 0.029, "abbe_number": 22, "onset_of_direct_absorption_at_1_per_μm_eV": 4.07, "onset_above_band_gap_eV": 0.43, "onset_of_direct_absorption_at_10_per_μm_eV": 4.36, "direct_absorption_at_589_nm_per_μm": 0, "efficiency_of_an_ideal_solar_cell_0.5_μm_thick_by_direct_absorption_percent": 0.0}, "structure": {"origin_choice": 2, "cell": {"a": 7.559, "b": 9.624, "c": 19.273}, "sites": [["Ca", "16g", 0.125, 0.125, 0.2876], ["Ca", "16g", 0.125, 0.125, 0.4729], ["Mg", "8a", 0.125, 0.125, 0.125], ["Si", "16e", 0.4682, 0.125, 0.125], ["N", "16f", 0.125, 0.4852, 0.125], ["N", "32h", 0.0884, 0.371, 0.4481]], "relaxed_in": "r²SCAN", "starting_structure": "a guess, made by putting other elements into another crystal's structure, and relaxing or resizing it with learned potentials"}, "ground_state": {"method": "r²SCAN", "program": "dft", "energy_above_hull_meV_per_atom": 0, "magnetic_order": "none"}, "notes_on_the_results": {"notes": ["Every transition is moved up by 0.64 eV, which makes the least direct gap 4.03 eV, as in HSE06. The band gap in HSE06 is 3.65 eV, and without phonons nothing is absorbed between the two.", "The transition across r²SCAN's least direct gap, at Γ, is weak: its Kane energy 2|p|²/m is 0.06 eV, as a mean over polarisations (0.17 along a, 0.00 along b and 0.00 along c). The first transition at that point whose mean Kane energy is 1 eV or more lies 0.35 eV higher.", "Some polarisation reaches 1 per μm at 4.06 eV, and at 4.31 eV all of them do, a spread of 0.25 eV. By axis, it is first reached at 4.31 eV along a, 4.31 eV along b and 4.06 eV along c.", "Up to 11 eV, the mean ε₂, smoothed, has peaks of 6.4 at 6.0 eV, 5.5 at 6.9 eV and 5.4 at 8.5 eV."]}, "run_times": {"this_property": ["HSE06 single point with band energies (26 atoms, 3×3×3 k-mesh, bands at 8 k-points): 38 s on 16 vCPUs (AMD EPYC).", "r²SCAN single point with independent-particle optics, 2 runs (26 atoms, 48 k-points): 27 s (1 k-point for the optics, 81 empty bands) and 9.9 min (116 empty bands) on 4 vCPUs (AMD EPYC).", "Together these used 51 vCPU-minutes."]}}